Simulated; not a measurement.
{"formula": "Ba3Al", "space_group": "Pnma", "property": "relaxed structure and formation energy", "method": {"name": "r²SCAN", "program": "dft", "known_error": "On alloys and other crystals with few anions or none in our tests, it missed measured formation enthalpies by 0.05 eV per atom and volumes by 1.5% on average. Its competing phases and elements may have used any of our builds. Put on one zero, their energies agreed within 0.13 meV per atom in nine of ten, but about one magnetic run in fifty ended in another state."}, "notes": ["The hull is built from a list of measured and predicted phases of these elements, in the same method. Most of those were relaxed by a learned potential and then loosely by DFT, which in a few left the potential's cell as it was.", "The states at the Fermi level are averaged over about 0.1 eV.", "A label such as Ba1 counts that element's sites, in the structure's order.", "The formation energy is relative to bcc Ba and fcc Al.", "Our list of phases has no other structure of this formula, so none was compared."], "caution": "Some of these results are doubtful; see the notes after them.", "values": {"formation_energy_eV_per_atom": -0.082, "energy_above_hull_meV_per_atom": 50, "cohesive_energy_eV_per_atom": 2.51, "band_gap_eV": 0.0, "states_at_fermi_level_per_eV_per_atom": 0.38, "unenhanced_sommerfeld_coefficient_mJ_per_K2_per_mol_of_atoms": 0.89, "density_g_per_cm3": 3.55, "volume_Å3_per_atom": 51.27, "magnetic_order": "ferromagnetic", "kind_of_order_is_decided_in_this_method": true, "net_moment_μB_per_formula_unit": 0.99, "dimensions_of_bonding": 3, "is_polar": false, "nearest_neighbours_Å": {"Ba–Al": 3.47}, "neighbours": {"Ba1": "2 Al at 3.49 and 3.54 Å (134° apart) and 4 Ba (2 at 4.31 and 2 at 4.38 Å)", "Ba2": "3 Al (1 at 3.47, 1 at 3.64 and 1 at 4.11 Å, the nearest two 101° apart) and 10 Ba at 4.31 to 4.62 Å", "Al": "8 Ba (6 at 3.47 to 3.64 and 2 at 4.11 Å)"}, "lowest_mixture_of_other_formulas": [{"formula": "Ba", "share_of_atoms": 0.55}, {"formula": "Ba4Al5", "space_group": "P6_3/mmc", "share_of_atoms": 0.45, "formation_energy_eV_per_atom": -0.292, "structure_is_from": "the Materials Project"}], "energy_above_that_mixture_meV_per_atom": 50}, "structure": {"cell": {"a": 8.956, "b": 11.66, "c": 7.856}, "sites": [["Ba", "4c", 0.0316, 0.25, 0.1252], ["Ba", "8d", 0.1718, 0.0645, 0.6778], ["Al", "4c", 0.3914, 0.25, 0.9531]], "relaxed_in": "r²SCAN", "before_relaxation": {"source": "a calculated one from the Alexandria database", "space_group": "Pnma", "cell": {"a": 8.693, "b": 11.526, "c": 7.944}, "sites": [["Ba", "4c", 0.0239, 0.25, 0.1187], ["Ba", "8d", 0.1806, 0.061, 0.6836], ["Al", "4c", 0.4, 0.25, 0.9638]]}}, "notes_on_the_results": {"notes": ["DFT reaches this structure both by itself and after a learned potential has taken the relaxation's first steps. No distortion of lower symmetry was looked for, except any that an order of spins or orbitals brings, so the crystal may be unstable against one.", "DFT often gives a metal weak moments that the real one lacks, so this one's may not be real."]}, "run_times": {"relaxation_and_ground_state": ["The learned potential PET-MAD, first guess at the structure, which DFT may not use (16 atoms): 13 s on 4 vCPUs (Intel Xeon).", "r²SCAN single point, 4 runs (16 atoms): from 15 s (54 k-points, light settings) to 61 s (18 k-points, spin-polarised) on 4 vCPUs, summing to 2.3 min.", "r²SCAN single point, 14 runs (spin-polarised, light settings): from 19 s (16 atoms, 54 k-points) to 1.8 min (64 atoms, 15 k-points) on 16 vCPUs, summing to 10 min.", "r²SCAN relaxation, 6 runs (16 atoms, spin-polarised): from 20 s (24 k-points, 4 steps) to 2.4 min (54 k-points, 11 steps) on 16 vCPUs, summing to 7.4 min.", "r²SCAN single point (16 atoms, 54 k-points, spin-polarised, light settings): 3.6 min on 16 vCPUs (Intel Xeon).", "r²SCAN single point with band energies, 2 runs (16 atoms, 120 k-points, spin-polarised): 61 s (bands at 4 k-points) and 1.8 min (bands at 72 k-points) on 16 vCPUs (Intel Xeon).", "Together these used 6.6 vCPU-hours."]}}